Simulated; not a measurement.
{"formula": "BaSr2Ca6", "space_group": "P-6m2", "property": "magnetic ground state among collinear orders", "method": {"name": "r²SCAN", "program": "dft", "known_error": "On metals with no moment on V to Ni or in an f shell in our tests, it told rightly whether a magnet has a net moment or is an antiferromagnet in 4 of 7, gave moments to 7 of 18 that have no magnetic order, and made weak magnets' moments several times too large. Its competing phases and elements may have used any of our builds. Put on one zero, their energies agreed within 0.13 meV per atom in nine of ten, but about one magnetic run in fifty ended in another state."}, "notes": ["The moments are spins alone, and a site's is that within a sphere whose radius is about 0.4 of its atom's shortest bond.", "A label such as Ca1 counts that element's sites, in the structure's order."], "caution": "Some of these results are doubtful; see the notes after them.", "values": {"magnetic_order": "antiferromagnetic", "kind_of_order_is_decided_in_this_method": true, "net_moment_μB_per_formula_unit": 0.0}, "structure": {"cell": {"a": 4.066, "c": 30.654}, "sites": [["Ba", "1a", 0, 0, 0], ["Sr", "2h", "1/3", "2/3", 0.3278], ["Ca", "2g", 0, 0, 0.2183], ["Ca", "2g", 0, 0, 0.4394], ["Ca", "2h", "1/3", "2/3", 0.1145]], "relaxed_in": "r²SCAN", "starting_structure": "a calculated one from the Alexandria database"}, "ground_state": {"method": "r²SCAN", "program": "dft", "energy_above_hull_meV_per_atom": 56}, "notes_on_the_results": {"notes": ["By their coarse meshes of k-points, the list's energies can be several meV off.", "Another structure of this formula, one from Alexandria in space group P4_2/mnm, lies 24 meV per atom below the crystal.", "DFT often gives a metal weak moments that the real one lacks, so this one's may not be real.", "This is the lowest state found from five collinear starts. The list's distances and energies, per Ba, are from rougher runs with fewer k-points, on the structure relaxed from parallel spins. With the two compared states relaxed and with the full k-points, this state lies 20 meV per Ba below parallel spins."]}}